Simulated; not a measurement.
{"material": "W(110) on ReB₂(10−10) (rhenium diboride structure)", "family": "metal films on ceramics with which they would react", "design": {"metal": "W(110)", "substrate": "ReB2(10-10)"}, "interface": "W(110) on ReB₂(10−10) (rhenium diboride structure)", "metal_structure": "bcc", "model": "A clean film on a clean face, at 0 K. It is strained to a common cell with at least six of its atoms to a layer, and never to a smaller one or a multiple of that, even where the two lattices match, so it usually meets the face at many different sites. The work of adhesion is the work to part them, or twice the metal's surface energy if that is less. The contact angle follows from it by the Young–Dupré equation.", "method": "r²SCAN+rVV10 with PAW at 450 eV, in the DFT code. The learned potential PET-MAD searched for the face's reconstruction and the film's placing, and DFT relaxed the lowest that it found, with the ceramic's lower half held and the film's outer layers rigid. There is no dipole correction. Each material's crystal and surface energy, and an insulator's band edges, were calculated once beforehand, and aren't among this design's timed runs.", "check_against_measurements": {"summary": "This method failed its check. On 45 pairs that would react, changes in the work of adhesion were 1.3 J/m² from those of liquid drops, mostly read at second hand, where 0.45 was allowed and predicting none gives 0.94. Under half of the large changes had the right sign. The drops' works were divided by 0.78, for temperature. A real drop lies on the products of its reaction, while this film lies on the unreacted crystal. The angle was not scored, and the height and any barrier are unchecked.", "properties": {}}, "caution": "Some of these results are doubtful; see the notes after them.", "work_of_adhesion_J_per_m2": 5.88, "work_to_part_J_per_m2": 5.88, "work_to_part_before_sides_relax_J_per_m2": 6.56, "work_to_part_by_PET_MAD_J_per_m2": 5.12, "given_back_as_sides_relax_J_per_m2": {"film": 0.28, "ceramic": 0.39}, "contact_angle_degrees": 60, "metal_surface_energy_J_per_m2": 3.91, "ceramic_surface_energy_mean_of_both_faces_J_per_m2": 3.74, "first_layer_above_highest_ceramic_atom_angstrom": 1.9, "first_layer_to_nearest_ceramic_atom": {"W–Re": {"least_angstrom": 2.63, "mean_angstrom": 2.87, "film_atoms": 9, "film_atoms_near_the_least": 5, "near_means_within_angstrom": 0.35}, "W–B": {"least_angstrom": 2.2, "mean_angstrom": 2.44, "film_atoms": 9, "film_atoms_near_the_least": 6, "near_means_within_angstrom": 0.35}}, "in_the_top_angstrom_of_a_cell_of_the_bare_face": "2 Re and 4 B", "area_angstrom2": 64.8, "film_principal_strains": [0.0583, -0.037], "angle_as_laid_between_film_shortest_in_plane_bond_and_face_shortest_repeat_degrees": 36.3, "k_mesh": [4, 3, 1], "crystals": ["ReB₂ is indexed in P63/mmc, with a = 2.897 Å, c = 7.457 Å, as DFT relaxed it. It started from the Crystallography Open Database's entry 2310090, which PET-MAD relaxed first."], "structure_relaxed_by_PET_MAD": {"cell_angstrom": [[2.897, 7.457, 0.0], [-8.692, 0.0, 0.0], [0.0, 0.0, 27.932]], "elements": ["Re", "Re", "Re", "B", "B", "B", "B", "B", "B", "Re", "Re", "Re", "B", "B", "B", "B", "B", "B", "Re", "Re", "Re", "B", "B", "B", "B", "B", "B", "Re", "Re", "Re", "B", "B", "B", "B", "B", "B", "Re", "Re", "Re", "B", "B", "B", "B", "B", "B", "Re", "Re", "Re", "B", "B", "B", "B", "B", "B", "Re", "Re", "Re", "B", "B", "B", "B", "B", "B", "Re", "Re", "Re", "B", "B", "B", "B", "B", "B", "W", "W", "W", "W", "W", "W", "W", "W", "W", "W", "W", "W", "W", "W", "W", "W", "W", "W", "W", "W", "W", "W", "W", "W", "W", "W", "W", "W", "W", "W", "W", "W", "W", "W", "W", "W"], "positions_angstrom": [[-5.793, 1.864, 5.502], [-2.896, 1.864, 5.502], [0.001, 1.864, 5.502], [-5.793, 4.072, 5.5], [-2.896, 4.072, 5.5], [0.002, 4.072, 5.5], [-5.793, 7.113, 5.502], [-2.896, 7.113, 5.502], [0.001, 7.113, 5.502], [-4.345, 5.592, 6.213], [-1.448, 5.592, 6.213], [1.45, 5.592, 6.213], [-4.345, 3.374, 6.113], [-1.447, 3.374, 6.113], [-7.242, 3.374, 6.113], [-4.345, 0.354, 6.113], [-1.447, 0.354, 6.113], [-7.242, 0.354, 6.113], [-4.346, 1.864, 7.865], [-1.448, 1.864, 7.865], [-7.243, 1.864, 7.865], [-4.346, 4.079, 7.872], [-1.448, 4.079, 7.872], [1.449, 4.079, 7.872], [-4.346, 7.106, 7.872], [-1.448, 7.106, 7.872], [1.449, 7.106, 7.872], [-5.794, 5.593, 8.704], [-2.897, 5.593, 8.704], [-0.0, 5.593, 8.704], [-5.794, 3.37, 8.704], [-2.897, 3.37, 8.704], [0.0, 3.37, 8.704], [-5.794, 0.358, 8.704], [-2.897, 0.358, 8.704], [0.0, 0.358, 8.704], [-5.796, 1.864, 10.407], [-2.895, 1.862, 10.385], [0.005, 1.861, 10.408], [-5.799, 4.083, 10.385], [-2.897, 4.083, 10.377], [0.008, 4.077, 10.383], [-5.789, 7.102, 10.384], [-2.904, 7.107, 10.381], [0.001, 7.101, 10.376], [-4.345, 5.599, 11.214], [-1.448, 5.59, 11.197], [1.451, 5.581, 11.213], [-4.353, 3.376, 11.2], [-1.445, 3.368, 11.207], [-7.248, 3.353, 11.267], [-4.35, 0.358, 11.204], [-1.442, 0.352, 11.199], [-7.238, 0.373, 11.267], [-4.344, 1.85, 12.911], [-1.449, 1.87, 12.916], [-7.241, 1.86, 13.022], [-4.354, 4.077, 12.854], [-1.417, 4.097, 12.865], [1.43, 4.071, 12.954], [-4.328, 7.109, 12.953], [-1.479, 7.084, 12.86], [1.46, 7.106, 12.85], [-5.793, 5.588, 13.605], [-2.88, 5.531, 13.688], [-0.01, 5.647, 13.688], [-5.768, 3.412, 13.831], [-2.91, 3.373, 13.572], [-0.079, 3.337, 13.822], [-5.713, 0.386, 13.82], [-2.886, 0.347, 13.564], [-0.028, 0.308, 13.832], [-5.959, 9.052, 15.687], [-6.911, 6.525, 15.82], [-4.807, 11.438, 15.69], [-8.182, 10.594, 15.699], [-9.17, 8.046, 15.691], [-10.133, 5.594, 15.967], [-11.409, 9.574, 15.682], [-12.564, 7.191, 15.689], [-13.355, 4.646, 15.814], [-4.338, 9.316, 17.96], [-5.322, 6.842, 17.966], [-6.252, 4.332, 17.964], [-6.557, 10.972, 17.964], [-7.568, 8.511, 17.963], [-8.502, 6.006, 18.01], [-9.799, 10.125, 17.961], [-10.81, 7.663, 17.963], [-11.764, 5.173, 18.01], [-5.948, 8.904, 20.197], [-6.914, 6.418, 20.197], [-4.982, 11.389, 20.197], [-8.202, 10.561, 20.197], [-9.167, 8.075, 20.197], [-10.133, 5.589, 20.197], [-11.421, 9.732, 20.197], [-12.386, 7.246, 20.197], [-13.352, 4.761, 20.197], [-4.338, 9.318, 22.432], [-5.304, 6.832, 22.432], [-6.27, 4.347, 22.432], [-6.592, 10.975, 22.432], [-7.558, 8.489, 22.432], [-8.523, 6.004, 22.432], [-9.811, 10.146, 22.432], [-10.777, 7.661, 22.432], [-11.743, 5.175, 22.432]]}, "structure_relaxed_by_DFT": {"cell_angstrom": [[2.897, 7.457, 0.0], [-8.692, 0.0, 0.0], [0.0, 0.0, 27.932]], "elements": ["Re", "Re", "Re", "B", "B", "B", "B", "B", "B", "Re", "Re", "Re", "B", "B", "B", "B", "B", "B", "Re", "Re", "Re", "B", "B", "B", "B", "B", "B", "Re", "Re", "Re", "B", "B", "B", "B", "B", "B", "Re", "Re", "Re", "B", "B", "B", "B", "B", "B", "Re", "Re", "Re", "B", "B", "B", "B", "B", "B", "Re", "Re", "Re", "B", "B", "B", "B", "B", "B", "Re", "Re", "Re", "B", "B", "B", "B", "B", "B", "W", "W", "W", "W", "W", "W", "W", "W", "W", "W", "W", "W", "W", "W", "W", "W", "W", "W", "W", "W", "W", "W", "W", "W", "W", "W", "W", "W", "W", "W", "W", "W", "W", "W", "W", "W"], "positions_angstrom": [[-5.793, 1.864, 5.502], [-2.896, 1.864, 5.502], [0.001, 1.864, 5.502], [-5.793, 4.072, 5.5], [-2.896, 4.072, 5.5], [0.002, 4.072, 5.5], [-5.793, 7.113, 5.502], [-2.896, 7.113, 5.502], [0.001, 7.113, 5.502], [-4.345, 5.592, 6.213], [-1.448, 5.592, 6.213], [1.45, 5.592, 6.213], [-4.345, 3.374, 6.113], [-1.447, 3.374, 6.113], [-7.242, 3.374, 6.113], [-4.345, 0.354, 6.113], [-1.447, 0.354, 6.113], [-7.242, 0.354, 6.113], [-4.346, 1.864, 7.865], [-1.448, 1.864, 7.865], [-7.243, 1.864, 7.865], [-4.346, 4.079, 7.872], [-1.448, 4.079, 7.872], [1.449, 4.079, 7.872], [-4.346, 7.106, 7.872], [-1.448, 7.106, 7.872], [1.449, 7.106, 7.872], [-5.794, 5.593, 8.704], [-2.897, 5.593, 8.704], [0.0, 5.593, 8.704], [-5.794, 3.37, 8.704], [-2.897, 3.37, 8.704], [0.0, 3.37, 8.704], [-5.794, 0.358, 8.704], [-2.897, 0.358, 8.704], [0.0, 0.358, 8.704], [-5.799, 1.866, 10.419], [-2.897, 1.864, 10.397], [0.006, 1.862, 10.419], [-5.804, 4.088, 10.384], [-2.897, 4.085, 10.373], [0.01, 4.081, 10.382], [-5.784, 7.098, 10.384], [-2.906, 7.104, 10.382], [0.001, 7.1, 10.373], [-4.344, 5.601, 11.206], [-1.448, 5.593, 11.194], [1.448, 5.584, 11.206], [-4.354, 3.372, 11.196], [-1.445, 3.364, 11.205], [-7.25, 3.353, 11.263], [-4.348, 0.364, 11.205], [-1.44, 0.356, 11.196], [-7.235, 0.375, 11.263], [-4.346, 1.855, 12.91], [-1.447, 1.874, 12.91], [-7.242, 1.864, 13.009], [-4.363, 4.073, 12.853], [-1.405, 4.095, 12.858], [1.436, 4.078, 12.947], [-4.332, 7.107, 12.947], [-1.491, 7.09, 12.858], [1.467, 7.112, 12.853], [-5.794, 5.593, 13.612], [-2.879, 5.527, 13.667], [-0.017, 5.658, 13.667], [-5.776, 3.411, 13.809], [-2.908, 3.384, 13.532], [-0.082, 3.341, 13.801], [-5.71, 0.388, 13.801], [-2.885, 0.345, 13.531], [-0.017, 0.317, 13.809], [-5.991, 9.098, 15.638], [-6.907, 6.55, 15.798], [-4.749, 11.436, 15.635], [-8.222, 10.605, 15.67], [-9.158, 8.038, 15.669], [-10.139, 5.594, 15.916], [-11.39, 9.544, 15.638], [-12.635, 7.206, 15.633], [-13.371, 4.635, 15.797], [-4.344, 9.321, 17.922], [-5.324, 6.849, 17.941], [-6.262, 4.337, 17.941], [-6.57, 10.972, 17.916], [-7.575, 8.515, 17.931], [-8.502, 6.004, 17.968], [-9.806, 10.128, 17.931], [-10.811, 7.672, 17.916], [-11.776, 5.182, 17.968], [-5.954, 8.907, 20.16], [-6.92, 6.422, 20.16], [-4.988, 11.393, 20.16], [-8.207, 10.564, 20.16], [-9.173, 8.079, 20.16], [-10.139, 5.593, 20.16], [-11.426, 9.736, 20.16], [-12.392, 7.25, 20.16], [-13.358, 4.764, 20.16], [-4.344, 9.322, 22.395], [-5.31, 6.836, 22.395], [-6.276, 4.35, 22.395], [-6.598, 10.979, 22.395], [-7.563, 8.493, 22.395], [-8.529, 6.007, 22.395], [-9.817, 10.15, 22.395], [-10.782, 7.664, 22.395], [-11.748, 5.179, 22.395]]}, "notes_on_the_results": {"warnings": ["The ceramic's top, from which the height is taken, is at its highest B, and 0.22 Å above the bare face's. Of the atoms in its outer 1 Å, 4 of 12 B have risen by 0.21 to 0.22 Å, 1 of 6 Re has risen by 0.13 Å and 4 of 12 B have sunk by 0.12 Å. The rest have kept their heights within 0.1 Å.", "By PET-MAD's energies of known phases, these two would react, by 0.04 eV an atom. This is their contact before any new phase has grown."]}, "run_times": ["search of a film's placings with PET-MAD (108 atoms): 74 s on 16 vCPUs (AMD EPYC).", "r²SCAN+rVV10 relaxation of a slab, 5 runs (36 to 108 atoms): 29 to 554 s each on 16 vCPUs (Intel Xeon)."]}